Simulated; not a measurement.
{"formula": "ZrW2O8", "space_group": "P2_13", "property": "the gap, split-off energies, and Rashba and valley splittings of an insulator", "method": {"name": "a study of the band edges with spin–orbit coupling, starting from the crystal as relaxed in r²SCAN", "program": "dft", "settings": {"functional": "r2SCAN"}, "run_in": "r²SCAN with spin–orbit coupling", "as_run": ["The DFT code calculated the crystal again in r²SCAN with spin–orbit coupling, self-consistently and with no atom moved."], "in_general": "The DFT code finds the band edges self-consistently with spin–orbit coupling, on the ground state's structure. A Rashba or other linear coefficient is half the slope at which the spins' branches part, from where time reversal joins them. In r²SCAN, split-off energies lie typically 5% under the measurements in Carrier and Wei (arXiv:cond-mat/0403409). One giant Rashba splitting matches Sakano's photoemission (arXiv:1205.3005). The gaps are too narrow. The DFT code gives the levels and spins. Our own scripts take their differences and slopes, and take the crystal field out of a split-off energy by Hopfield's model."}, "notes": ["The DFT code calculated the crystal again in r²SCAN with spin–orbit coupling, self-consistently and with no atom moved."], "values": {"band_gap_with_spin–orbit_coupling_in_r²SCAN_in_eV": 4.12, "split-off_energy_of_the_valence_edge_in_r²SCAN_in_eV": null, "spin_splitting_at_the_valence_edge_in_r²SCAN_in_meV": 3, "linear_coefficient_of_the_valence_edge's_spin_splitting_in_r²SCAN_in_eV_Å": null, "share_of_Rashba's_pattern_in_the_valence_edge's_spins_in_r²SCAN_in_%": null, "share_of_the_valence_edge's_spins_on_one_axis_in_r²SCAN_in_%": null, "overall_share_of_the_valence_edge's_spins_on_one_axis_in_r²SCAN_in_%": null, "split-off_energy_of_the_conduction_edge_in_r²SCAN_in_eV": null, "spin_splitting_at_the_conduction_edge_in_r²SCAN_in_meV": 25, "linear_coefficient_of_the_conduction_edge's_spin_splitting_in_r²SCAN_in_eV_Å": null, "share_of_Rashba's_pattern_in_the_conduction_edge's_spins_in_r²SCAN_in_%": null, "share_of_the_conduction_edge's_spins_on_one_axis_in_r²SCAN_in_%": null, "overall_share_of_the_conduction_edge's_spins_on_one_axis_in_r²SCAN_in_%": null, "valley_splitting_of_the_valence_edge_in_r²SCAN_in_meV": 0}, "structure": {"cell": {"a": 9.21}, "sites": [["Zr", "4a", 0.2516, 0.2516, 0.2516], ["W", "4a", 0.5914, 0.5914, 0.5914], ["W", "4a", 0.8497, 0.8497, 0.8497], ["O", "4a", 0.484, 0.484, 0.484], ["O", "4a", 0.7409, 0.7409, 0.7409], ["O", "12b", 0.036, 0.8064, 0.8166], ["O", "12b", 0.0442, 0.3036, 0.188]], "relaxed_in": "r²SCAN", "starting_structure": "a measured one from the Crystallography Open Database"}, "notes_on_the_results": {"notes": ["Band gap with the coupling: 4.12 eV, indirect, from a point near k = (0.46, 0.46, 0.46) to a point near k = (0.42, 0.08, 0), against 4.16 eV without it. At the conduction edge's k-point the direct gap is only 72 meV wider. Here k is in the reciprocal axes of the conventional cell.", "Without the coupling, neither edge is a threefold level that lies clear of the other bands, so no split-off energy is given.", "Spins at the valence edge: the next level's spin isn't opposed to the edge's. The edge and the nearest level with an opposed spin lie 3.0 meV apart. The edge lies 0.049 Å⁻¹ from R, where time reversal makes them meet, and 1.1 meV higher than the band there. At R the level is fourfold, or nearly, so no one linear coefficient describes it.", "Spins at the conduction edge: the band's two branches lie 25 meV apart. The edge lies 0.080 Å⁻¹ from X, where time reversal makes them meet, and 13 meV lower than the band there. At X another level lies only 8.8 meV away, so no one linear coefficient describes it. In the directions that were tried, a step of 0.004 Å⁻¹ parts the two levels nearest the gap as an α of up to 0.38 eV Å would, which doesn't count."]}, "run_times": {"this_calculation": ["r²SCAN+SOC single point with band energies (44 atoms, 3×3×3 k-mesh, with a search for the band edges over many further k-points): 3.0 min on 16 vCPUs (AMD EPYC)."]}}